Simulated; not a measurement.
{"material": "amorphous Ge₁₆S₅₀Te₃₄", "nominal_atomic_percent": {"Ge": 16.0, "S": 50.0, "Te": 34.0}, "how_its_cells_were_made": "A learned potential (a NEP) cooled 6 melts of about 100 atoms (starting temperature 1200 K) at 0.7 K/ps, under 0.3 GPa, and another, PET-MAD, annealed them. VASP, in r²SCAN+rVV10 without spin, then relaxed each glass's atoms and volume at 0 K. The melts were cooled under a load, which was chosen to bring six trial glasses near their measured densities. So fast a quench leaves more disorder than a real glass has, and the composition may really crystallise or unmix.", "cells": 6, "density": {"method": "The volume that VASP's r²SCAN+rVV10 gave after the learned potential's quench.", "known_error": "It was about 4% under the measured density in 32 chalcogenide glasses and films.", "g_per_cm3": 3.89}, "thermal_conductivity": {"method": "Calculated by the harmonic theory of Allen and Feldman, in r²SCAN+rVV10 without spin, by our plane-wave PAW DFT code. That relaxed each cell's atoms again at its volume, to 0.003 eV/Å, and found its force constants by perturbation theory, at 300 eV and Γ. They were interpolated to 4×4×4 wavevectors, with the long-ranged forces of the Born charges. Those forces are left out in cells 1, 2 and 3, and the levels there are smeared by 0.05 eV. A mode's diffusivity sums its couplings to the others by the heat flux, and we gave that sum's delta function a Gaussian's standard deviation of 0.45 to 0.47 meV, which is four spacings of the lower half of the modes. The modes have Bose–Einstein statistics, and the structure is frozen at every temperature. Anharmonicity, the long free paths of sound waves, any electrons' heat and a film's interfaces are left out.", "known_error": "It usually reads low, and it failed its check on changes. For about 35 chalcogenide glasses and films at room temperature, it gave a median of about 0.75 of the measured value, and 0.6 to 1.15 for eight in ten. Most bulk selenides read about 0.7, as did Ge₂Sb₂Te₅, the best-measured film, while one laboratory's films and two Te-rich glasses mostly read high. It followed the changes among bulk Ge–Ga–Se glasses, but among like tellurides it did worse than assuming none. Other temperatures are unchecked, and many such glasses soften or crystallise below 600 K.", "numerical_tests": "In tests on about ten chalcogenide cells, another k-point moved the value at 300 K by up to 4%, and the recommended 500 eV by about 1% at most. Leaving out the Born charges' forces lowered it by 2 to 6%. VASP's force constants, with our own sum, gave 7% more in one cell. Twice the atoms moved GeSe₂'s by −1 ± 3%.", "cautions": ["Some of these results are doubtful; see the notes after them."], "at_300_k_w_per_m_k": 0.152, "its_standard_error_over_the_cells": 0.003, "by_cell_at_300_k_w_per_m_k": {"1": 0.151, "2": 0.154, "3": 0.141, "4": 0.165, "5": 0.15, "6": 0.15}, "thermal_diffusivity_at_300_k_mm2_per_s": 0.121, "by_temperature_w_per_m_k": {"100 K": 0.133, "150 K": 0.143, "200 K": 0.148, "250 K": 0.15, "300 K": 0.152, "400 K": 0.154, "500 K": 0.155, "600 K": 0.155}, "notes_on_the_results": {"cautions": ["In cell 2, some interpolated modes away from Γ are imaginary, and are left out.", "Cell 3: Its response to a field was very uneven, or off by over 10% by the program's estimate, so it was run again without the field."]}}, "minimum_thermal_conductivity": {"method": "Cahill and Pohl's formula, for comparison, with the speeds of sound from Voigt's averages of VASP's r²SCAN+rVV10 elastic constants. For those a learned potential proposed how the ions follow a strain.", "known_error": "It reads high. For about 35 chalcogenides, the value at 300 K was a median 1.3 times the measured one, and 1.1 to 2.1 for eight in ten. Such cells' Young's moduli average about 14% under the measured ones, so the speeds are probably a little low.", "longitudinal_and_transverse_speeds_km_per_s": [2.4, 1.3], "at_300_k_w_per_m_k": 0.28, "at_high_temperature_w_per_m_k": 0.29}, "thermodynamics": {"method": "Our harmonic sums over the same r²SCAN+rVV10 modes of our DFT code, at constant volume.", "known_error": "They weren't checked against measurements. They leave out anharmonicity, expansion, the glass transition and the configurational entropy.", "heat_capacity_j_per_g_k": {"100 K": 0.218, "150 K": 0.266, "200 K": 0.294, "250 K": 0.311, "300 K": 0.322, "400 K": 0.334, "500 K": 0.34, "600 K": 0.343}, "vibrational_entropy_at_300_k_j_per_k_and_mole_of_atoms": 38.0, "zero_point_energy_mev_per_atom": 33.3}, "vibrations": {"method": "Our sums over the same harmonic r²SCAN+rVV10 modes and Allen–Feldman diffusivities of our DFT code, with the cells pooled. A participation ratio is 1 where all atoms share a mode's energy equally.", "known_error": "They weren't checked against measurements. In four cells of various glasses, VASP's wavenumbers agreed within about 5 cm⁻¹ (root mean square). So small a cell describes the lowest band poorly, and overstates a localised mode's participation ratio.", "columns": ["per cent of the modes", "their mean diffusivity in mm²/s", "per cent of the conductivity at 300 K", "their mean participation ratio at Γ", "per cent of the infrared intensity at Γ, by the Born charges of cells 4, 5 and 6"], "by_wavenumber_per_cm": {"0 to 50": [15.4, 0.308, 42.5, 0.32, 2.1], "50 to 100": [21.4, 0.171, 32.6, 0.36, 5.9], "100 to 150": [16.9, 0.091, 13.5, 0.29, 9.6], "150 to 200": [13.4, 0.05, 5.7, 0.18, 10.0], "200 to 250": [2.9, 0.014, 0.3, 0.07, 4.7], "250 to 300": [3.4, 0.011, 0.3, 0.03, 10.4], "300 to 350": [9.5, 0.022, 1.5, 0.08, 18.8], "350 to 400": [10.4, 0.038, 2.7, 0.14, 29.1], "400 to 450": [5.6, 0.022, 0.8, 0.11, 9.2], "450 to 500": [0.8, 0.0, 0.0, 0.02, 0.2], "500 to 550": [0.2, 0.0, 0.0, 0.02, 0.0], "550 to 600": [0.1, 0.0, 0.0, 0.02, 0.0]}}, "dielectric_response": {"method": "Perturbation theory in r²SCAN+rVV10 by our DFT code, on one shifted k-point, with the ions' part from the harmonic modes at Γ. One soft mode can dominate that part in a cell, so these are medians over cells 4, 5 and 6.", "known_error": "These weren't checked against measurements, and defect levels in a quenched cell's gap can inflate them. In 99 chalcogenide cells the electronic constant was a median 6% above that of a method in VASP, and the static one 9%. In cells 4 and 6, the program warned that the k-points may be too few for this response.", "electronic_dielectric_constant": 8.94, "static_dielectric_constant": 16.7, "mean_born_charges_e": {"Ge": 2.81, "S": -1.44, "Te": 0.76}}, "run_times": ["r²SCAN+rVV10 relaxation, perturbation theory and Allen–Feldman sums in our DFT code, 3 runs (100 atoms): 724 to 771 s each on 16 vCPUs (AMD EPYC, Intel Xeon).", "r²SCAN+rVV10 relaxation, perturbation theory with a field and Allen–Feldman sums in our DFT code, 4 runs (100 atoms): 737 to 901 s each on 16 vCPUs (AMD EPYC)."]}